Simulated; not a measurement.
{"formula": "NdNiSi2", "space_group": "Cmcm", "property": "Bader charges", "method": {"name": "r²SCAN, with Bader's analysis of the density", "program": "our DFT code", "known_error": "In our tests on ten compounds of lanthanides with 4f in the core, our DFT code's charge on the lanthanide was 0.03 to 0.08 e higher than VASP's, and no other element's differed by more."}, "notes": ["Sites are numbered by element in the order of the structure's list, and are given only where an element's atoms differ by 0.05 e or more.", "A Bader charge is not an oxidation state: in a salt it's usually smaller, and in an alloy it also counts how the atoms share the space.", "Our own script averages the atoms' charges, and gives any maximum of the density on a bond between two like atoms of a non-metal or metalloid to those atoms.", "Electrons between the atoms, as in an electride, count as an atom's unless the density has a maximum there.", "The remaining notes are on the crystal's structure and ground state.", "Nd is calculated as trivalent, with its 4f electrons held in the core, so their moment and levels are left out. Its PAW file is pslibrary's, regenerated with an added f projector that was set by agreement with VASP."], "values": {"mean_charges_e": {"Nd": 1.51, "Ni": -0.83, "Si": -0.34}, "charges_of_unlike_sites_e": {"Si1": -0.71, "Si2": 0.04}, "mean_basin_volumes_Å3": {"Nd": 18.7, "Ni": 14.7, "Si": 17.7}}, "structure": {"cell": {"a": 4.139, "b": 16.405, "c": 4.046}, "sites": [["Nd", "4c", 0, 0.1069, 0.25], ["Ni", "4c", 0, 0.3185, 0.25], ["Si", "4c", 0, 0.459, 0.25], ["Si", "4c", 0, 0.7501, 0.25]], "relaxed_in": "r²SCAN", "starting_structure": "a calculated one from the Materials Project"}, "ground_state": {"method": "r²SCAN", "program": "our DFT code", "energy_above_hull_meV_per_atom": 0, "magnetic_order_without_4f_moments": "none"}, "run_times": {"this_property": ["Our DFT code, r²SCAN single point with Bader charges (8 atoms, 630 k-points): 30 s on 4 vCPUs (AMD EPYC)."]}}